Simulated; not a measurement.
{"formula": "C16H18Br2Sn", "space_group": "P2_1", "property": "Bader charges", "method": {"name": "r²SCAN+rVV10, with Bader's analysis of the density", "program": "our DFT code", "known_error": "In our tests on over 100 crystals, our DFT code's and VASP's mean charges of an element differed by 0.01 e in the median, and by about 0.3 e at most, in perchlorates, where our DFT code's match a calculation with all the electrons."}, "notes": ["Sites are numbered by element in the order of the structure's list, and are given only where an element's atoms differ by 0.05 e or more.", "A Bader charge is not an oxidation state: in a salt it's usually smaller, and in an alloy it also counts how the atoms share the space.", "Our own script averages the atoms' charges, and gives any maximum of the density on a bond between two like atoms of a non-metal or metalloid to those atoms.", "The values leave out spin–orbit coupling.", "The remaining notes are on the crystal's structure and ground state.", "In a crystal of molecules, the gap in r²SCAN+rVV10 was typically 35 to 45% narrower than by G₀W₀ in our tests."], "values": {"mean_charges_e": {"Sn": 1.62, "C": -0.08, "H": 0.04, "Br": -0.54}, "charges_of_unlike_sites_e": {"C1": -0.02, "C2": -0.38, "C3": -0.02, "C4": 0.1, "C5": -0.05, "C6": -0.04, "C7": -0.04, "C8": -0.06, "C9": -0.04, "C10": -0.06, "C11": -0.03, "C12": -0.06, "C13": -0.04, "C14": -0.41, "C15": -0.03, "C16": -0.03, "H1": 0.01, "H2": 0.04, "H3": 0.01, "H4": 0.01, "H5": 0.05, "H6": 0.06, "H7": 0.01, "H8": 0.01, "H9": 0.0, "H10": 0.04, "H11": 0.06, "H12": 0.05, "H13": 0.04, "H14": 0.05, "H15": 0.05, "H16": 0.05, "H17": 0.06, "H18": 0.06}, "mean_basin_volumes_Å3": {"Sn": 18.5, "C": 11.1, "H": 7.0, "Br": 40.9}}, "structure": {"cell": {"a": 9.305, "b": 9.309, "c": 9.43, "beta": 92.46}, "sites": [["Sn", "2a", 0.2309, -0.001, 0.147], ["C", "2a", 0.1143, 0.372, 0.4188], ["C", "2a", 0.1273, 0.1856, 0.2297], ["C", "2a", 0.1357, 0.1158, 0.4853], ["C", "2a", 0.1836, 0.2285, 0.3796], ["C", "2a", 0.2502, 0.4172, 0.8861], ["C", "2a", 0.3137, 0.5377, 0.9495], ["C", "2a", 0.3334, 0.321, 0.812], ["C", "2a", 0.3467, 0.2447, 0.3783], ["C", "2a", 0.3538, 0.7709, 0.6411], ["C", "2a", 0.4061, 0.3493, 0.2914], ["C", "2a", 0.411, 0.6671, 0.5542], ["C", "2a", 0.4406, 0.1542, 0.4553], ["C", "2a", 0.4461, 0.8622, 0.7184], ["C", "2a", 0.4556, 0.9633, 0.1325], ["C", "2a", 0.4609, 0.5609, 0.9403], ["C", "2a", 0.4804, 0.3438, 0.802], ["H", "2a", -0.0025, 0.3606, 0.4179], ["H", "2a", 0.0118, 0.1629, 0.2257], ["H", "2a", 0.0187, 0.1074, 0.478], ["H", "2a", 0.1396, 0.4577, 0.345], ["H", "2a", 0.1467, 0.2692, 0.1513], ["H", "2a", 0.1359, 0.3976, 0.8942], ["H", "2a", 0.1511, 0.4041, 0.5259], ["H", "2a", 0.1666, 0.1456, 0.5942], ["H", "2a", 0.1794, 0.0092, 0.4651], ["H", "2a", 0.2384, 0.7804, 0.6502], ["H", "2a", 0.2489, 0.6136, 0.0064], ["H", "2a", 0.284, 0.2267, 0.7634], ["H", "2a", 0.3364, 0.4211, 0.2292], ["H", "2a", 0.3408, 0.5948, 0.4935], ["H", "2a", 0.3994, 0.0712, 0.5232], ["H", "2a", 0.4027, 0.9427, 0.7878], ["H", "2a", 0.456, 0.7681, 0.2564], ["H", "2a", 0.4911, 0.1557, 0.0102], ["Br", "2a", 0.1152, 0.9815, 0.9004], ["Br", "2a", 0.1369, 0.7748, 0.2604]], "relaxed_in": "r²SCAN+rVV10", "starting_structure": "a measured one from the Crystallography Open Database"}, "ground_state": {"method": "r²SCAN+rVV10", "program": "our DFT code", "energy_above_hull_meV_per_atom": 138, "magnetic_order": "none"}, "run_times": {"this_property": ["Our DFT code, r²SCAN+rVV10 single point with Bader charges (74 atoms, 54 k-points): 68 s on 16 vCPUs (Intel Xeon)."]}}